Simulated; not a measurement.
{"formula": "MnFe2O4", "space_group": "Fd-3m", "property": "the electronic and static permittivities, Born charges and optical vibrations at Γ", "method": {"name": "the dielectric response, starting from the crystal as relaxed in r²SCAN0", "program": "our DFT code", "run_in": "r²SCAN+U, with HSE06's ε∞", "as_run": ["A magnet's response isn't set up here in r²SCAN0, and r²SCAN gave no gap of 0.3 eV or more, so the crystal was relaxed again in r²SCAN+U, with a U of 2.5 eV on Fe and 1.7 eV on Mn. Its cell is then 1.8% larger, and its gap on the k-mesh is 1.03 eV."], "in_general": "Perturbation theory gives the electronic permittivity and, except in most magnets, the Born charges. Where it can't take the ground state's functional, another stands in. Harmonic vibrations give the ions' part. Against measurements, r²SCAN's electronic permittivity was typically 5% off (HSE06's 2%), at worst 31% high or 66% low, and the top frequency 3%. Across 120 crystals, r²SCAN's static permittivity was typically 4% off below 20, and 21% above. Our DFT code gives the electrons' response and force constants. A repeat uses VASP. Our own scripts take slopes where runs give only forces or Berry phases, impose symmetry and sum rules, find the modes, and apply Gonze and Lee's formulas.", "caveats": ["Our DFT code calculated the vibrations at Γ and the Born charges in r²SCAN+U, from the forces and the Berry phases with atoms moved, for the relaxed crystal, in its magnetic order. Perturbation theory here doesn't take that functional with spin, so the electronic permittivity is HSE06's, on the same structure. In our tests HSE06's electronic permittivity was 5% below the measured one in MnO, and 7 to 25% below PBEsol+U's in four oxides.", "It is calculated as a normal spinel, with all the Mn on the tetrahedral sites. Real samples are partly inverted."]}, "notes": ["Our DFT code calculated the vibrations at Γ and the Born charges in r²SCAN+U, from the forces and the Berry phases with atoms moved, for the relaxed crystal, in its magnetic order. Perturbation theory here doesn't take that functional with spin, so the electronic permittivity is HSE06's, on the same structure. In our tests HSE06's electronic permittivity was 5% below the measured one in MnO, and 7 to 25% below PBEsol+U's in four oxides."], "values": {"electronic_permittivity": "5.33 (in HSE06, on the structure from r²SCAN+U)", "static_permittivity": 16.5, "refractive_index": "2.308 (in HSE06, on the structure from r²SCAN+U)", "birefringence": "0 (in HSE06, on the structure from r²SCAN+U)", "lowest_optical_vibration_at_Γ_in_cm⁻¹": "128 (in r²SCAN+U)", "highest_vibration_at_Γ_without_the_longitudinal_shift_in_cm⁻¹": "633 (in r²SCAN+U)", "highest_vibration_at_Γ_with_the_longitudinal_shift_in_cm⁻¹": 633}, "structure": {"origin_choice": 2, "cell": {"a": 8.482}, "sites": [["Mn", "8a", 0.125, 0.125, 0.125], ["Fe", "16d", 0.5, 0.5, 0.5], ["O", "32e", 0.2621, 0.2621, 0.2621]], "relaxed_in": "r²SCAN0", "starting_structure": "a measured one from the Crystallography Open Database"}, "notes_on_the_results": {"notes": ["A magnet's response isn't set up here in r²SCAN0, and r²SCAN gave no gap of 0.3 eV or more, so the crystal was relaxed again in r²SCAN+U, with a U of 2.5 eV on Fe and 1.7 eV on Mn. Its cell is then 1.8% larger, and its gap on the k-mesh is 1.03 eV.", "Electronic permittivity ε∞, with the ions held: 5.33. Well below the gap and above the vibrations, the mean gives a refractive index of 2.308.", "Born charges in e, as means over directions: Mn +2.23, Fe +3.50 (principal values +2.78, +2.78 and +4.95), O −2.31.", "Static permittivity, with the ions free and the cell held: 16.5. Of the 11.2 that the ions add to the mean, 9.02 comes from the vibration at 305 cm⁻¹ (kinetic energy 50% O, 37% Fe and 13% Mn) and 1.41 from that at 356 cm⁻¹ (62% Fe, 27% O and 12% Mn). The polar vibrations' mean frequency, weighted by what each adds and taken over inverse squares, is 317 cm⁻¹.", "Optical vibrations at Γ, without the longitudinal shift, in cm⁻¹: 128 (×3), 179* (×3), 192 (×3), 213 (×2), 305* (×3), 315 (×3), 346 (×2), 349 (×3), 356* (×3), 412, 459 (×3), 464 (×2), 523* (×3), 561 (×3), 614, 633. Those marked * are infrared-active. The lowest one's kinetic energy is 92% Fe, and the highest one's 100% O. With the field that a long polar wave brings, the polar vibrations reach 618 cm⁻¹ at most, so the highest frequency is still the 633 of one that isn't polar.", "For comparison, the crystal was relaxed again and calculated wholly in PBEsol, with a U of 3.5 eV on Fe and 3.9 eV on Mn. Its volume there is 0.2% smaller. That gives a mean electronic permittivity of 6.67 and a static one of 19.4, with the lowest vibration at 118 cm⁻¹."]}, "run_times": {"this_calculation": ["Our DFT code, r²SCAN relaxation (14 atoms, 5×5×5 k-mesh, spin-polarised, 6 steps): 77 s on 4 vCPUs (Intel Xeon).", "Our DFT code, r²SCAN relaxation (14 atoms, 7×7×7 k-mesh, spin-polarised, 2 steps): 27 s on 16 vCPUs (AMD EPYC).", "Our DFT code, r²SCAN single point (14 atoms, 9×9×9 k-mesh, spin-polarised): 62 s on 4 vCPUs (Intel Xeon).", "Our DFT code, r²SCAN+U single point, 2 runs (14 atoms, spin-polarised): 19 s (6×6×6 k-mesh) and 23 s (4×4×4 k-mesh) on 4 vCPUs.", "Our DFT code, r²SCAN+U relaxation (14 atoms, 4×4×4 k-mesh, spin-polarised, 5 steps): 78 s on 4 vCPUs (Intel Xeon).", "Our DFT code, r²SCAN+U single point with band energies, 2 runs (14 atoms, 6×6×6 k-mesh, spin-polarised): 19 s (bands at 2 k-points) and 28 s (bands at 32 k-points) on 4 vCPUs (AMD EPYC).", "Our DFT code, r²SCAN+U finite-difference Γ-point phonons with their ground state (14 atoms, 5×5×5 k-mesh, spin-polarised): 1.7 min on 16 vCPUs (Intel Xeon).", "Our DFT code, r²SCAN+U single point with Berry-phase polarisation, 2 runs (14 atoms, 6×6×6 k-mesh, spin-polarised): 62 s to 3.4 min each on 4 vCPUs.", "Our DFT code, r²SCAN+U single point with Berry-phase polarisation, 3 runs (14 atoms, 6×6×6 k-mesh, spin-polarised): 41 to 44 s each on 16 vCPUs (AMD EPYC), summing to 2.1 min.", "Our DFT code, HSE06 single point (14 atoms, 4×4×4 k-mesh, spin-polarised): 55 s on 16 vCPUs (Intel Xeon).", "Our DFT code, HSE06 DFPT permittivity and Born charges with their ground state (14 atoms, 4×4×4 k-mesh, 6×6×6 k-mesh for the field's response in a reduced basis, 2×2×2 k-mesh for the exact exchange in that response, spin-polarised): 18 min on 32 vCPUs (AMD EPYC).", "Our DFT code, PBEsol+U single point, 2 runs (14 atoms, spin-polarised): 10 s (4×4×4 k-mesh) and 18 s (6×6×6 k-mesh) on 4 vCPUs.", "Our DFT code, PBEsol+U relaxation (14 atoms, 5×5×5 k-mesh, spin-polarised, 4 steps): 30 s on 4 vCPUs (Intel Xeon).", "Our DFT code, PBEsol+U single point with band energies, 2 runs (14 atoms, 6×6×6 k-mesh, spin-polarised): 13 s (bands at 2 k-points) and 28 s (bands at 47 k-points) on 4 vCPUs.", "Our DFT code, PBEsol+U DFPT Γ-point phonons, permittivity and Born charges with their ground state (14 atoms, 5×5×5 k-mesh, 8×8×8 k-mesh for the field's response in a reduced basis, spin-polarised): 2.5 min on 16 vCPUs (AMD EPYC).", "Together these used 12 vCPU-hours."]}}